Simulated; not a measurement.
{"formula": "Au3Zn7", "space_group": "C2/m", "property": "plasma frequency and Fermi velocity", "method": {"name": "r²SCAN", "program": "The DFT code and BoltzTraP2 26.3.1", "known_error": "In our tests on 28 metals, its plasma frequencies missed the measured ones by 13% in the median and were mostly too high, most of all in the magnets Fe and FeSn, at 1.7 and 2.6 times the measured."}, "notes": ["BoltzTraP2 interpolated the bands from 3087 irreducible k-points. The sums over the Fermi surface are at 300 K, without spin–orbit coupling. The plasma frequency is Drude's, unscreened. All electrons are taken to have one mean free path λ, which isn't calculated. Correlations that make electrons heavier are left out."], "structure": {"cell": {"a": 14.173, "b": 3.933, "c": 5.543, "beta": 103.52}, "sites": [["Au", "2a", 0, 0, 0], ["Au", "4i", 0.1968, 0, 0.6241], ["Zn", "2c", 0, 0, 0.5], ["Zn", "4i", 0.1989, 0, 0.1083], ["Zn", "4i", 0.3979, 0, 0.6948], ["Zn", "4i", 0.4036, 0, 0.2024]], "relaxed_in": "r²SCAN", "starting_structure": "a calculated one from the Alexandria database"}, "values": {"plasma_frequency_eV": 8.32, "rms_fermi_velocity_1e5_m_per_s": 12.9, "resistivity_times_mean_free_path_1e-16_ohm_m2": 9.66, "lowest_plasma_frequency_eV": 7.91, "highest_plasma_frequency_eV": 8.63, "resistivity_times_mean_free_path_along_best_axis_1e-16_ohm_m2": 8.91, "resistivity_times_mean_free_path_along_worst_axis_1e-16_ohm_m2": 10.5}, "ground_state": {"method": "r²SCAN", "program": "dft", "energy_above_hull_meV_per_atom": 42, "magnetic_order": "none"}, "notes_on_the_results": {"notes": ["The plasma frequency is 8.63 eV at 12° from the normal to the ab plane, 8.41 along b and 7.91 at 12° from a, with a root mean square of 8.32. On their own k-mesh, these sums have 0.24 states per eV and atom at the Fermi level.", "The resistivity times λ is 8.91 × 10⁻¹⁶ Ω m² at 11° from the normal to the ab plane, 9.69 along b and 10.5 at 11° from a, with a harmonic mean of 9.66."]}, "run_times": {"this_property": ["r²SCAN single point with band energies, 8 runs (10 atoms, 336 k-points): from 13 s (bands at 164 k-points) to 44 s (bands at 1,544 k-points) on 16 vCPUs (AMD EPYC), summing to 3.2 min.", "BoltzTraP2, band interpolation and Boltzmann transport, 4 runs (10 atoms, 6 bands): from 10 s (403 irreducible k-points) to 65 s (3,087 irreducible k-points) on 4 vCPUs (AMD EPYC), summing to 1.7 min.", "Together these used 58 vCPU-minutes."]}}